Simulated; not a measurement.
{"formula": "NaCePo2", "space_group": "R-3m", "property": "electric field gradients and quadrupole couplings", "method": {"name": "r²SCAN+rVV10", "program": "dft", "known_error": "In our tests on 74 crystals, none a known magnet or with a U, 83 quadrupole couplings lay typically 10% from the measured ones, but small ones can be far off, and in four salts with nearly degenerate d orbitals Fe's Mössbauer splittings were mostly 1.6 to 3 times too large."}, "notes": ["The gradients are for atoms at rest. Vzz is the tensor's principal value of largest size. A coupling is the size of eQVzz/h, for the isotope's tabulated quadrupole moment Q (Stone, IAEA, INDC(NDS)-0833, 2021).", "Spin–orbit coupling is left out, which can move the gradients at and beside Ce and Po. In our tests it moved some heavy elements' by next to nothing, and Bi's in Bi₂Se₃ by over half.", "We haven't compared a gradient at Po with measurement, so the known error doesn't cover it.", "The gradients are those of the magnetic state, whose order, uneven filling of the orbitals or slight distortion can give a site a gradient or an asymmetry that the structure's symmetry forbids. Where it makes a site's atoms differ, the largest is given. An NQR line leaves out the hyperfine field of that order, which would split it.", "The remaining notes are on the crystal's structure and ground state.", "One compound that might be among its lowest competing phases, Ce₁₀Po₁₉ (structure by analogy, space group P4_2/n, with 58 atoms in its primitive cell), went uncalculated, so the energy above the hull may be too low.", "Nearly all the compounds of Po from which the hull is built are copies of like elements' compounds, so a missing competing phase is likelier than usual.", "r²SCAN leaves the 4f electron of trivalent Ce at the Fermi level, which can make an insulator a metal. A partly filled 4f shell has several states in r²SCAN, and a calculation can end in one that is up to 0.1 eV per atom above the lowest.", "r²SCAN+rVV10 can choose the wrong magnetic order, or give one to a crystal that really has none."], "caution": "The crystal's structure or ground state is in some doubt; see the notes after the results.", "structure": {"cell": {"a": 4.669, "c": 22.701}, "sites": [["Na", "3a", 0, 0, 0], ["Ce", "3b", 0, 0, 0.5], ["Po", "6c", 0, 0, 0.2487]], "relaxed_in": "r²SCAN+rVV10", "starting_structure": "a guess, made by putting other elements into another crystal's structure, with its cell estimated from like compounds, by learned potentials and a fit to DFT's volumes"}, "values": {"sites": {"Na": {"Vzz_1e21_V_per_m2": -0.016, "asymmetry": 0.03, "Vzz_axis": "along c", "isotope": "23Na", "quadrupole_coupling_size_MHz": 0.04, "highest_NQR_line_MHz": 0.02}, "Ce": {"Vzz_1e21_V_per_m2": null}, "Po": {"Vzz_1e21_V_per_m2": 0.17, "asymmetry": 0.47}}}, "ground_state": {"method": "r²SCAN+rVV10", "program": "dft", "energy_above_hull_meV_per_atom": 0, "magnetic_order": "antiferromagnetic"}, "notes_on_the_results": {"notes": ["In 10²¹ V/m², Vzz comes out as +0.77 (asymmetry 0.09) at Ce. That isn't given as a value, since the f shell may be partly filled, and this calculation can't be relied on for which of its orbitals are filled.", "The remaining notes are on the crystal's structure and ground state.", "Beside the open 4f shell of trivalent Ce, the gap in r²SCAN+rVV10 usually opens at the 4f levels, and one of this size was typically a third of HSE06's in our tests."]}, "run_times": {"this_property": ["r²SCAN+rVV10 single point with electric field gradients (8 atoms, 128 k-points, spin-polarised): 49 s on 16 vCPUs (Intel Xeon)."]}}